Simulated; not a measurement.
{"step": "Ta(N(CH3)2)2* → Ta(CH3NCH2)(N(CH3)2)* + H*", "face": "Al₃Ta(110)", "about": "Part of a network of reactions for the thermal atomic layer deposition of Al3Ta on itself. The slab was cut from the crystal at rev-vdW-DF2's lattice (a = 3.846, c = 8.550 Å), and is 8.1 Å thick, with its lowest 57% of atoms held and Al outermost. In rev-vdW-DF2 it had the lowest surface energy of 23 endings of 9 low-index faces that aren't polar, each in its smallest cell, at chemical potentials midway between those of the film's equilibria with its two neighbouring solids. In rev-vdW-DF2's tests of this slab with Cl, CO and an adatom, a finer k-mesh than the energies' moved an energy of adsorption by up to 0.01 eV (0.7%), a wider cell (where the site was the same) by 0.01 eV (0.6%), and more held layers by 0.04 eV (2.3%), where the percentages are of those energies' mean size.", "method": "Plane-wave PAW DFT in our DFT code. rev-vdW-DF2 made the structures and vibrations, from starts that learned potentials proposed, and r²SCAN+rVV10, optB88-vdW and RPBE are single points on those structures. optB88-vdW is close kin to rev-vdW-DF2, so their agreement shows little, and RPBE has no dispersion, so it binds large fragments too weakly. A star marks what is adsorbed. Each fragment is alone in its cell on a clean face, where a film that grows is crowded and rough. Energies are electronic, with no zero-point energy unless they say so. The slab is Al66Ta18, with its lowest 48 atoms held, in a cell of 1.40 nm² by 25 Å, with a dipole correction. Its k-mesh is 2×2 shifted for structures and 3×3 for energies, which are extrapolated from a Gaussian smearing of 0.2 eV. Each energy had a search for lower electronic states. rev-vdW-DF2's also tested for a magnet, and the other methods have spin only where it found one. Wavenumbers are with the slab held still, so by the reduced mass the stretch of a bond to one of its atoms is too low, by up to about half where that atom is much the lighter. Reactants and products are each at their lowest found, and apart, from runs that aren't among those timed here. Atoms count as bonded within 1.22 times the sum of their covalent radii plus 0.1 Å, and hollows of different stacking aren't told apart.", "search": "The learned potential PET-MAD began 18 scans and 40 guesses with the bonds half made, and refined the lowest, which it also tried at 24 other places. Another learned potential climbed from 32 copies of the lowest tops. DFT tried 2 of the lowest paths, and a lower one may exist. Moves between sites and conformers are taken to be faster than the step. One calculator jumped between all these structures, which is the likely cause of any warning on its trajectory's energy.", "known_errors": ["Against 15 barriers of small molecules on Ru, Rh, Ir and NiAl, derived from measurements (three are those of functionals that match molecular beams, one of them RPBE), the mean absolute error was 0.41 eV (46% of the mean size) in rev-vdW-DF2, 0.50 (55%) in r²SCAN+rVV10, 0.35 (39%) in optB88-vdW and 0.16 (18%) in RPBE. On average rev-vdW-DF2 put the 7 from the gas 0.56 eV (77%) too low, the 5 splittings on the surface 0.29 eV (31%) too low and the 3 recombinations 0.28 eV (22%) too high. In rev-vdW-DF2, 29 differences between them of over 0.2 eV (0.87 on average) were 58% off, and 86% had the right sign. So rev-vdW-DF2 missed our pass mark (0.2 eV and 25%, with differences under 50% off and 85% right in sign). RPBE met it. Trends between faces are barely tested. No measured case had a halogen, a precursor or a large ligand, or was on Mo or a silicide.", "In all 26 whole reactions that were checked against tabulated enthalpies (of metal halides, carbonyls and RuO₄), all four methods put the way from the gaseous precursor to the film too far uphill, by a mean 1.6 to 1.9 eV a molecule (47% to 57% of the mean size). Their spread doesn't show this error, and how it's shared among the steps is unknown.", "A random 162 steps were searched again on PET-MAD alone, about three times as hard and from another seed. In rev-vdW-DF2 its top was over 0.1 eV lower (about 14% of a typical barrier) in 24, and that much higher in 11. Only 10 of the lower ones were converged saddles that lead to the products, and those were at most 0.5 eV lower.", "As a test of the program alone, VASP made r²SCAN+rVV10 single points on the same structures for 1099 steps of smaller fragments without spin. Its barriers differed from our DFT code's by a mean 0.004 eV (0.6% of their mean size), and by at most 0.03."], "outcome": "The top is a saddle that was converged on DFT's forces, with a negative curvature along its mode. DFT relaxations from its two sides gave the structures before and after it. Those could stop at 0.05 eV/Å, so either may be a shelf and no true minimum.", "top_above_the_reactants_eV": {"rev-vdW-DF2": 0.28, "r²SCAN+rVV10": 0.25, "optB88-vdW": 0.36, "RPBE": 0.37, "range": "0.12 eV, 38% of their mean size (0.11 eV without RPBE)"}, "reaction_energy_eV": {"rev-vdW-DF2": 0.0, "r²SCAN+rVV10": -0.01, "optB88-vdW": -0.01, "RPBE": 0.04, "range": "0.05 eV, of values near zero (0.01 eV without RPBE)", "signs": "too near zero to tell"}, "rates": {"about": "By transition-state theory, at kT/h over the highest in free energy of the top and the two sides, with no tunnelling, diffusion or count of equivalent paths. Where two fragments meet, a constant is per site, and is to be multiplied by both coverages. The adsorbate's atoms vibrate harmonically on a rigid slab, with imaginary modes and those under 50 cm⁻¹ raised to that, which understates the entropy of what is loosely bound.", "°C": [200, 300, 400], "forward": {"rev-vdW-DF2_zero_point_change_to_the_top_eV": -0.13, "rev-vdW-DF2_prefactor_over_the_top_at_300_°C_per_s": "1.7e+12", "log10_rate_constant_per_s": {"rev-vdW-DF2": [10.6, 10.9, 11.1], "r²SCAN+rVV10": [10.9, 11.2, 11.3], "optB88-vdW": [9.8, 10.2, 10.5], "RPBE": [9.7, 10.2, 10.5], "range": [1.2, 1.0, 0.8], "range_without_RPBE": [1.1, 1.0, 0.8]}}, "backward": {"rev-vdW-DF2_zero_point_change_to_the_top_eV": 0.03, "rev-vdW-DF2_prefactor_over_the_top_at_300_°C_per_s": "5.5e+12", "log10_rate_constant_per_s": {"rev-vdW-DF2": [9.4, 10.0, 10.4], "r²SCAN+rVV10": [9.6, 10.2, 10.6], "optB88-vdW": [8.5, 9.3, 9.8], "RPBE": [9.0, 9.6, 10.1], "range": [1.1, 0.9, 0.8], "range_without_RPBE": [1.1, 0.9, 0.8]}}}, "in_rev-vdW-DF2": {"apart": {"Ta(N(CH3)2)2*": "Ta to 4 Al and 1 Ta; N to 1 Al (×2)", "Ta(CH3NCH2)(N(CH3)2)*": "Ta to 4 Al and 1 Ta; N to 1 Al (×2)", "H*": "H to 2 Al"}, "along_the_path": {"before": {"eV_against_the_top_on_the_structures_mesh": -0.21, "parting_C16–H18_Å": 1.15, "bonded": "Ta to 4 Al and 1 Ta; N to 1 Al (×2)"}, "top": {"eV_against_the_top_on_the_structures_mesh": 0.0, "parting_C16–H18_Å": 1.49, "bonded": "Ta to 4 Al and 1 Ta; N to 1 Al (×2)"}, "after": {"eV_against_the_top_on_the_structures_mesh": -0.72, "parting_C16–H18_Å": 2.56, "bonded": "Ta to 4 Al and 1 Ta; N to 1 Al (×2); H to 1 Al"}}, "at_the_top": {"bonds_to_the_slab_Å": {"Ta1–Ta(s)": [2.65], "Ta1–Al(s)": [2.72, 2.87, 2.92, 2.99], "N6–Al(s)": [2.07], "N15–Al(s)": [2.0]}, "own_bonds_Å": {"Ta1–N6": 2.14, "C2–N6": 1.48, "N6–C7": 1.48, "Ta1–N15": 2.15, "C11–N15": 1.47, "Ta1–C16": 2.31, "N15–C16": 1.43, "Ta1–H18": 1.85}, "bader_charge_e": -1.15, "bader_charges_e": {"Ta1": 0.64, "C2": 0.29, "N6": -1.34, "C7": 0.28, "C11": 0.32, "N15": -1.37, "C16": 0.15}, "work_function_eV": {"clean": 4.01, "with_it": 3.17}, "d_band_centre_of_the_bonded_atoms_when_clean_eV": 0.47, "largest_move_of_a_slab_atom_Å": 0.15, "wavenumbers_cm-1": "944i 68 83 93 101 119 138 150 153 190 201 223 230 252 260 282 373 404 436 494 503 570 887 903 949 1008 1066 1067 1084 1088 1109 1119 1175 1196 1197 1377 1387 1404 1409 1414 1426 1431 1431 1440 1448 1700 2862 2891 2900 2914 2914 2938 2959 2993 2995 2996 3006", "structure_Å": "Ta1 0.00 0.00 1.36; C2 -1.06 -2.46 2.99; H3 -0.17 -2.97 2.59; H4 -0.81 -2.07 3.99; H5 -1.87 -3.20 3.09; N6 -1.48 -1.37 2.08; C7 -2.71 -0.77 2.64; H8 -2.52 -0.34 3.64; H9 -3.09 0.04 1.98; H10 -3.51 -1.53 2.74; C11 0.71 2.64 3.06; H12 -0.08 3.29 2.65; H13 1.56 3.27 3.37; H14 0.32 2.11 3.94; N15 1.15 1.70 2.02; C16 1.96 0.60 2.43; H17 1.95 0.41 3.52; H18 1.63 -0.73 1.84; H19 2.97 0.56 2.00; Ta(s) -0.14 0.12 -1.29; Al(s) 1.25 -2.07 0.12; Al(s) -1.53 2.23 0.07; Al(s) -1.58 -2.04 0.12; Al(s) 1.28 2.32 0.12"}}, "run_times": ["a search for a fragment's poses with the learned potential PET-MAD (103 atoms): 881 s on 16 vCPUs (AMD EPYC).", "a search for a step's saddles with the learned potential PET-MAD (103 atoms): 1,134 s on 16 vCPUs (AMD EPYC).", "rev-vdW-DF2 search for a saddle and its ends in our DFT code, with the learned potential PET-MAD choosing the steps (103 atoms): 4,169 s on 16 vCPUs (Intel Xeon).", "rev-vdW-DF2 relaxation of a slab in our DFT code (84 atoms): 35 s on 16 vCPUs (AMD EPYC).", "rev-vdW-DF2 single point on a slab in our DFT code, with a search for lower electronic states, 3 runs (84 to 103 atoms): 18 to 379 s each on 16 vCPUs (AMD EPYC).", "r²SCAN+rVV10 single point on a slab in our DFT code, with a search for lower electronic states, 2 runs (84 to 103 atoms): 126 to 186 s each on 16 vCPUs (AMD EPYC).", "optB88-vdW single point on a slab in our DFT code, with a search for lower electronic states, 2 runs (84 to 103 atoms): 29 to 62 s each on 16 vCPUs (AMD EPYC).", "RPBE single point on a slab in our DFT code, with a search for lower electronic states, 2 runs (84 to 103 atoms): 28 to 45 s each on 16 vCPUs (AMD EPYC).", "searches for saddles and their ends with a learned potential, and not DFT (103 atoms): 17 s on one shared H100.", "rev-vdW-DF2 force constants of an adsorbate by finite differences in our DFT code, 4 runs (103 atoms): 388 to 605 s each on 16 vCPUs (AMD EPYC)."]}